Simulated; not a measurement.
{"formula": "CuScS2", "space_group": "P2/m", "property": "effective masses", "method": {"name": "r²SCAN without spin–orbit coupling or phonons, as the bare bands' conductivity masses, averaged over each edge's carriers at 300 K", "program": "The DFT code and BoltzTraP2 26.3.1"}, "notes": ["A carrier's mass is the harmonic mean over directions.", "The distance to the next band is the least at one k-point, among the states within 0.1 eV of the edge.", "Coordinates of k are in the reciprocal axes of the conventional cell.", "The remaining notes are on the crystal's structure and ground state.", "r²SCAN puts Cu's and Ag's filled d levels too high, so such a compound's gap is typically 0.6 to 1.1 eV too narrow, and can close."], "caution": "Some of these results are doubtful; see the notes after them.", "values": {"electron_mass_mₑ": 0.54, "electron_masses_by_direction_mₑ": {"at 19° from [10−1]": 0.38, "at 15° from [101]": 0.58, "along b": 0.84}, "electron_density_of_states_mass_mₑ": 0.53, "effective_density_of_conduction_states_at_300_K_per_cm3": 9.8e+18, "conduction_bottom_at": "zone-boundary point k = (0.5, 0.5, −0.5)", "distance_to_the_next_conduction_band_eV": 0.44, "hole_mass_mₑ": 0.83, "hole_masses_by_direction_mₑ": {"at 12° from a": 0.6, "at 12° from the normal to the ab plane": 0.83, "along b": 1.3}, "hole_density_of_states_mass_mₑ": 1.2, "effective_density_of_valence_states_at_300_K_per_cm3": 3.2e+19, "valence_top_at": "Γ", "distance_to_the_next_valence_band_eV": 0.01}, "structure": {"cell": {"a": 6.049, "b": 3.728, "c": 6.44, "beta": 90.01}, "sites": [["Cu", "2m", 0.3839, 0, 0.3239], ["Sc", "1a", 0, 0, 0], ["Sc", "1f", 0, 0.5, 0.5], ["S", "2m", 0.238, 0, 0.667], ["S", "2n", 0.2416, 0.5, 0.165]], "relaxed_in": "r²SCAN", "starting_structure": "a calculated one from the Alexandria database"}, "ground_state": {"method": "r²SCAN", "program": "dft", "energy_above_hull_meV_per_atom": 0, "magnetic_order": "none"}, "notes_on_the_results": {"notes": ["The gap of these bands, 0.90 eV, is well under HSE06's with spin–orbit coupling, 1.66, so their edges may be other states than the real ones, or have other shapes."], "on_the_method": {"known_error": "These bands' gap is far from HSE06's, which our tests don't cover, and a light band's mass can then be off by a factor of two or more."}}, "run_times": {"this_property": ["r²SCAN single point with band energies (8 atoms, 168 k-points, bands at 105 k-points): 13 s on 4 vCPUs (AMD EPYC).", "r²SCAN single point with band energies, 4 runs (8 atoms, 168 k-points): from 7 s (bands at 257 k-points) to 9 s (bands at 320 k-points) on 16 vCPUs (AMD EPYC), summing to 32 s.", "BoltzTraP2, band interpolation and Boltzmann transport (8 atoms, 4 bands, 612 irreducible k-points): 7 s on 4 vCPUs (AMD EPYC).", "Together these used 9.9 vCPU-minutes."]}}